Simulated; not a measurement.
{"series": "Wet etching by H₂O₂, as an oxidant, with 1 further water molecule: MH₂ with two M′H₃ groups, one of which leaves", "what_changes": "the elements M and M′", "about": "These values are gathered from the members' own records, and the series may have further members that aren't given here. A pair of members is compared in the methods that have both. The methods disagree on it if two put it in opposite orders, each by more than any stated margin, and it's otherwise too close to tell if one is within that margin. Signs are counted likewise. A percentage is null where the mean size is within the margin. Agreement between methods doesn't show that they're right.", "quantities": [{"quantity": "the free-energy barrier at 25 °C, in kJ/mol, as the largest rise from the separate reactants, their complex or an intermediate", "methods_and_checks": ["Each cluster is a free molecule, whose name gives the bond that breaks after a dash, or as atoms 1 and 2 of its SMILES, and one step's rate isn't a film's etch rate. The functionals' values are def2-TZVPD single points by PySCF 2.15.1, in SMD water unless another continuum is named, on B3LYP-D4's structures, which a learned potential proposed, and with B3LYP-D4's vibrations. Any CCSD(T) is Psi4 1.11's DLPNO, with MP2's correction to the basis limit and ωB97M-V's solvation. The separate reactants are the cluster alone, and the etchant with its waters, each at 1 mol/L but for water, which is pure. Every method's barrier is along the path whose top is the lowest found by ωB97M-V, though it may start from a minimum beside that path, and every method's highest free energy is on that same path, which needn't be the lowest by the other methods. These calculations missed their check against measurements. ωB97M-V's barriers are 13 kJ/mol (17%) off on average for molecules in water, and order 49 of 53 clearly different pairs rightly, but its differences are about as far off as the measured ones are large. Against films' etch rates it's 27 kJ/mol (30%) off for Si, Ge and their compounds, and 44 (54%) too low for metals' oxides. It orders only 24 of 35 clear pairs of films rightly, and wrongly makes nitride faster than silica in dilute HF, and Ge slower than Si in H₂O₂.", "In our oxidations by peroxides, ωB97M-V is on average 14 kJ/mol (about 12% of the barrier) above CCSD(T) at 100 highest saddles whose O–O is over 1.7 Å, by up to 49, but on average level with it at 292 shorter ones. So a barrier with a long O–O is probably too high, and its choice between two mechanisms with unlike O–O lengths is unreliable.", "The products' complex is the lowest oxidised form that was found, which may lie further steps beyond the last saddle."], "members": [{"member": "SiH₂(SiH₃)–SiH₃", "note": "Oxidation in several steps.", "ωB97M-V": 137.1, "PBE0-D3(BJ)": 139.0, "LC-ωPBE-D3(BJ)": 150.7, "ωB97M-V in C-PCM": 149.4}, {"member": "SiH₂(GeH₃)–GeH₃", "note": "Oxidation in one step.", "ωB97M-V": 139.7, "PBE0-D3(BJ)": 142.2, "r²SCAN-D4": 133.6, "LC-ωPBE-D3(BJ)": 149.7, "CCSD(T)": 151.1, "ωB97M-V in C-PCM": 148.2}, {"member": "GeH₂(SiH₃)–SiH₃", "note": "Oxidation in several steps.", "ωB97M-V": 140.3, "PBE0-D3(BJ)": 141.3, "r²SCAN-D4": 134.3, "LC-ωPBE-D3(BJ)": 151.7, "CCSD(T)": 151.7, "ωB97M-V in C-PCM": 151.4}, {"member": "GeH₂(GeH₃)–GeH₃", "note": "Oxidation in one step. Its record lists a doubt.", "ωB97M-V": 181.5, "LC-ωPBE-D3(BJ)": 204.9, "ωB97M-V in C-PCM": 185.8}]}, {"quantity": "the path's highest free energy above the separate reactants at 25 °C, in kJ/mol", "methods_and_checks": ["Each cluster is a free molecule, whose name gives the bond that breaks after a dash, or as atoms 1 and 2 of its SMILES, and one step's rate isn't a film's etch rate. The functionals' values are def2-TZVPD single points by PySCF 2.15.1, in SMD water unless another continuum is named, on B3LYP-D4's structures, which a learned potential proposed, and with B3LYP-D4's vibrations. Any CCSD(T) is Psi4 1.11's DLPNO, with MP2's correction to the basis limit and ωB97M-V's solvation. The separate reactants are the cluster alone, and the etchant with its waters, each at 1 mol/L but for water, which is pure. Every method's barrier is along the path whose top is the lowest found by ωB97M-V, though it may start from a minimum beside that path, and every method's highest free energy is on that same path, which needn't be the lowest by the other methods. These calculations missed their check against measurements. ωB97M-V's barriers are 13 kJ/mol (17%) off on average for molecules in water, and order 49 of 53 clearly different pairs rightly, but its differences are about as far off as the measured ones are large. Against films' etch rates it's 27 kJ/mol (30%) off for Si, Ge and their compounds, and 44 (54%) too low for metals' oxides. It orders only 24 of 35 clear pairs of films rightly, and wrongly makes nitride faster than silica in dilute HF, and Ge slower than Si in H₂O₂.", "In our oxidations by peroxides, ωB97M-V is on average 14 kJ/mol (about 12% of the barrier) above CCSD(T) at 100 highest saddles whose O–O is over 1.7 Å, by up to 49, but on average level with it at 292 shorter ones. So a barrier with a long O–O is probably too high, and its choice between two mechanisms with unlike O–O lengths is unreliable.", "The products' complex is the lowest oxidised form that was found, which may lie further steps beyond the last saddle."], "members": [{"member": "SiH₂(SiH₃)–SiH₃", "ωB97M-V": 137.1, "PBE0-D3(BJ)": 139.0, "LC-ωPBE-D3(BJ)": 150.7, "ωB97M-V in C-PCM": 149.4}, {"member": "SiH₂(GeH₃)–GeH₃", "ωB97M-V": 139.7, "PBE0-D3(BJ)": 142.2, "r²SCAN-D4": 133.6, "LC-ωPBE-D3(BJ)": 149.7, "CCSD(T)": 151.1, "ωB97M-V in C-PCM": 148.2}, {"member": "GeH₂(SiH₃)–SiH₃", "ωB97M-V": 140.3, "PBE0-D3(BJ)": 141.3, "r²SCAN-D4": 134.3, "LC-ωPBE-D3(BJ)": 151.7, "CCSD(T)": 151.7, "ωB97M-V in C-PCM": 151.4}, {"member": "GeH₂(GeH₃)–GeH₃", "ωB97M-V": 181.5, "LC-ωPBE-D3(BJ)": 204.9, "ωB97M-V in C-PCM": 185.8}]}, {"quantity": "the free energy of the whole reaction with the neutral reagent, between separate molecules with no explicit water at 25 °C, in kJ/mol", "methods_and_checks": ["Each cluster is a free molecule, whose name gives the bond that breaks after a dash, or as atoms 1 and 2 of its SMILES, and one step's rate isn't a film's etch rate. The functionals' values are def2-TZVPD single points by PySCF 2.15.1, in SMD water unless another continuum is named, on B3LYP-D4's structures, which a learned potential proposed, and with B3LYP-D4's vibrations. Any CCSD(T) is Psi4 1.11's DLPNO, with MP2's correction to the basis limit and ωB97M-V's solvation. The separate reactants are the cluster alone, and the etchant with its waters, each at 1 mol/L but for water, which is pure.", "Against eight measured equilibria, ωB97M-V's net reactions are 28 kJ/mol (109%) too favourable for the four in which HF replaces a borate's OH, and 6 (47%) off on average for the rest."], "members": [{"member": "SiH₂(SiH₃)–SiH₃", "ωB97M-V": -490.0, "PBE0-D3(BJ)": -463.2, "r²SCAN-D4": -476.5, "LC-ωPBE-D3(BJ)": -479.0, "CCSD(T)": -498.5, "ωB97M-V in C-PCM": -492.0}, {"member": "SiH₂(GeH₃)–GeH₃", "ωB97M-V": -418.2, "PBE0-D3(BJ)": -396.6, "r²SCAN-D4": -407.6, "LC-ωPBE-D3(BJ)": -411.7, "CCSD(T)": -424.5, "ωB97M-V in C-PCM": -415.4}, {"member": "GeH₂(SiH₃)–SiH₃", "ωB97M-V": -418.4, "PBE0-D3(BJ)": -397.1, "r²SCAN-D4": -407.7, "LC-ωPBE-D3(BJ)": -411.7, "CCSD(T)": -424.4, "ωB97M-V in C-PCM": -416.4}, {"member": "GeH₂(GeH₃)–GeH₃", "ωB97M-V": -341.5, "PBE0-D3(BJ)": -325.2, "r²SCAN-D4": -334.5, "LC-ωPBE-D3(BJ)": -339.6, "CCSD(T)": -347.4, "ωB97M-V in C-PCM": -335.0}], "agreement": {"margin": 4.0, "all methods": {"on_each_member's_sign": {"agree": 4, "disagree": 0}, "on_each_pair's_order": {"agree": 5, "disagree": 0, "too_close_to_tell": 1}}, "PBE0-D3(BJ) against ωB97M-V": {"on_each_member's_sign": {"agree": 4, "disagree": 0}, "on_each_pair's_order": {"agree": 5, "disagree": 0, "too_close_to_tell": 1}, "mean_difference": 21.5, "mean_absolute_difference_as_percent_of_the_mean_size": 5.2, "mean_absolute_difference_in_changes_between_members_as_percent_of_their_mean_size": 7.1}, "r²SCAN-D4 against ωB97M-V": {"on_each_member's_sign": {"agree": 4, "disagree": 0}, "on_each_pair's_order": {"agree": 5, "disagree": 0, "too_close_to_tell": 1}, "mean_difference": 10.4, "mean_absolute_difference_as_percent_of_the_mean_size": 2.5, "mean_absolute_difference_in_changes_between_members_as_percent_of_their_mean_size": 4.4}, "LC-ωPBE-D3(BJ) against ωB97M-V": {"on_each_member's_sign": {"agree": 4, "disagree": 0}, "on_each_pair's_order": {"agree": 5, "disagree": 0, "too_close_to_tell": 1}, "mean_difference": 6.52, "mean_absolute_difference_as_percent_of_the_mean_size": 1.6, "mean_absolute_difference_in_changes_between_members_as_percent_of_their_mean_size": 6.2}, "CCSD(T) against ωB97M-V": {"on_each_member's_sign": {"agree": 4, "disagree": 0}, "on_each_pair's_order": {"agree": 5, "disagree": 0, "too_close_to_tell": 1}, "mean_difference": -6.67, "mean_absolute_difference_as_percent_of_the_mean_size": 1.6, "mean_absolute_difference_in_changes_between_members_as_percent_of_their_mean_size": 1.8}, "ωB97M-V in C-PCM against ωB97M-V": {"on_each_member's_sign": {"agree": 4, "disagree": 0}, "on_each_pair's_order": {"agree": 5, "disagree": 0, "too_close_to_tell": 1}, "mean_difference": 2.33, "mean_absolute_difference_as_percent_of_the_mean_size": 0.8, "mean_absolute_difference_in_changes_between_members_as_percent_of_their_mean_size": 5.9}}}]}